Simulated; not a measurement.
{"formula": "BeO", "space_group": "P6_3/m", "property": "shifts of the vibrations at Γ with pressure", "method": {"name": "harmonic modes at Γ, from force constants by perturbation theory in r²SCAN, in cells with 2% less and more volume, with the shape and atoms relaxed", "program": "The DFT code, with our own scripts for the modes and their slopes", "known_error": "In our tests on 14 insulators without moments, half of 62 measured slopes, all under 10 cm⁻¹ per GPa, were met within 0.4, and nine in ten within 1.1."}, "notes": ["A Grüneisen parameter is −d ln ν/d ln V, and a slope is that times the frequency over the bulk modulus, both at zero pressure and 0 K.", "Polar modes are taken at their transverse frequencies.", "In our tests, two codes' Grüneisen parameters differed by up to 0.15 for lines above 170 cm⁻¹, and mostly by up to 0.4 for those from 90 to 150, and none under 90 was compared.", "The remaining notes are on the crystal's structure and ground state.", "The gap in r²SCAN is typically 20 to 30% too narrow, by our tests."], "caution": "The crystal's structure or ground state is in some doubt; see the notes after the results.", "structure": {"cell": {"a": 6.389, "c": 2.746}, "sites": [["Be", "6h", 0.0667, 0.4051, 0.25], ["O", "6h", 0.0907, 0.6866, 0.25]], "relaxed_in": "r²SCAN", "starting_structure": "a calculated one from the Alexandria database"}, "values": {"highest_mode_slope_cm-1_per_GPa": 6.8, "highest_mode_gruneisen_parameter": 1.15, "least_gruneisen_parameter_of_modes_from_50_cm-1": -0.55, "modes": [{"frequency_cm-1": 246, "symmetry": "Bu", "allowed_in": "neither Raman nor infrared", "gruneisen_parameter": -0.55, "slope_cm-1_per_GPa": -0.8, "kinetic_energy_and_motion": "O 75%, Be 25%"}, {"frequency_cm-1": 291, "symmetry": "E2u", "allowed_in": "neither Raman nor infrared", "gruneisen_parameter": 0.05, "slope_cm-1_per_GPa": 0.1, "kinetic_energy_and_motion": "O 66%, Be 34%"}, {"frequency_cm-1": 359, "symmetry": "E2g", "allowed_in": "Raman", "gruneisen_parameter": 0.94, "slope_cm-1_per_GPa": 1.9, "kinetic_energy_and_motion": "O 84%, Be 16%"}, {"frequency_cm-1": 420, "symmetry": "E1g", "allowed_in": "Raman", "gruneisen_parameter": 0.43, "slope_cm-1_per_GPa": 1.0, "kinetic_energy_and_motion": "O 71%, Be 29%"}, {"frequency_cm-1": 429, "symmetry": "Ag", "allowed_in": "Raman", "gruneisen_parameter": 0.52, "slope_cm-1_per_GPa": 1.2, "kinetic_energy_and_motion": "O 78%, Be 22%"}, {"frequency_cm-1": 444, "symmetry": "Bu", "allowed_in": "neither Raman nor infrared", "gruneisen_parameter": 1.02, "slope_cm-1_per_GPa": 2.5, "kinetic_energy_and_motion": "Be 63%, O 37%"}, {"frequency_cm-1": 461, "symmetry": "E1u", "allowed_in": "infrared", "gruneisen_parameter": 0.79, "slope_cm-1_per_GPa": 2.0, "kinetic_energy_and_motion": "O 75%, Be 25%"}, {"frequency_cm-1": 467, "symmetry": "Ag", "allowed_in": "Raman", "gruneisen_parameter": 1.77, "slope_cm-1_per_GPa": 4.6, "kinetic_energy_and_motion": "Be 67%, O 33%"}, {"frequency_cm-1": 481, "symmetry": "E2g", "allowed_in": "Raman", "gruneisen_parameter": 1.0, "slope_cm-1_per_GPa": 2.7, "kinetic_energy_and_motion": "Be 79%, O 21%"}, {"frequency_cm-1": 513, "symmetry": "Bg", "allowed_in": "neither Raman nor infrared", "gruneisen_parameter": 0.25, "slope_cm-1_per_GPa": 0.7, "kinetic_energy_and_motion": "O 71%, Be 29%"}, {"frequency_cm-1": 701, "symmetry": "E2g", "allowed_in": "Raman", "gruneisen_parameter": 0.73, "slope_cm-1_per_GPa": 2.8, "kinetic_energy_and_motion": "O 67%, Be 33%"}, {"frequency_cm-1": 706, "symmetry": "Ag", "allowed_in": "Raman", "gruneisen_parameter": 0.23, "slope_cm-1_per_GPa": 0.9, "kinetic_energy_and_motion": "Be 52%, O 48%"}, {"frequency_cm-1": 723, "symmetry": "E1u", "allowed_in": "infrared", "gruneisen_parameter": 1.09, "slope_cm-1_per_GPa": 4.4, "kinetic_energy_and_motion": "Be 70%, O 30%; stretches Be–O"}, {"frequency_cm-1": 736, "symmetry": "E2u", "allowed_in": "neither Raman nor infrared", "gruneisen_parameter": 1.86, "slope_cm-1_per_GPa": 7.6, "kinetic_energy_and_motion": "Be 66%, O 34%; stretches Be–O"}, {"frequency_cm-1": 743, "symmetry": "Bu", "allowed_in": "neither Raman nor infrared", "gruneisen_parameter": 1.8, "slope_cm-1_per_GPa": 7.4, "kinetic_energy_and_motion": "O 75%, Be 25%; stretches Be–O"}, {"frequency_cm-1": 747, "symmetry": "Bg", "allowed_in": "neither Raman nor infrared", "gruneisen_parameter": 1.99, "slope_cm-1_per_GPa": 8.2, "kinetic_energy_and_motion": "Be 71%, O 29%; stretches Be–O"}, {"frequency_cm-1": 762, "symmetry": "E1g", "allowed_in": "Raman", "gruneisen_parameter": 1.75, "slope_cm-1_per_GPa": 7.4, "kinetic_energy_and_motion": "Be 71%, O 29%; stretches Be–O"}, {"frequency_cm-1": 765, "symmetry": "Au", "allowed_in": "infrared", "gruneisen_parameter": 1.62, "slope_cm-1_per_GPa": 6.9, "kinetic_energy_and_motion": "Be 64%, O 36%; stretches Be–O"}, {"frequency_cm-1": 893, "symmetry": "Ag", "allowed_in": "Raman", "gruneisen_parameter": 1.79, "slope_cm-1_per_GPa": 8.9, "kinetic_energy_and_motion": "Be 59%, O 41%; stretches Be–O"}, {"frequency_cm-1": 938, "symmetry": "E1u", "allowed_in": "infrared", "gruneisen_parameter": 1.21, "slope_cm-1_per_GPa": 6.3, "kinetic_energy_and_motion": "Be 69%, O 31%; stretches Be–O"}, {"frequency_cm-1": 970, "symmetry": "Bu", "allowed_in": "neither Raman nor infrared", "gruneisen_parameter": 0.77, "slope_cm-1_per_GPa": 4.2, "kinetic_energy_and_motion": "Be 87%"}, {"frequency_cm-1": 1066, "symmetry": "E2g", "allowed_in": "Raman", "gruneisen_parameter": 1.15, "slope_cm-1_per_GPa": 6.8, "kinetic_energy_and_motion": "Be 71%, O 29%; stretches Be–O"}], "bulk_modulus_GPa": 180, "percent_change_of_axes_for_1_percent_of_volume": {"a": 0.36, "c": 0.27}}, "measured": ["Measured on BeO (P63mc): bulk modulus 240 GPa.", "Measured on BeO (wurtzite, P63mc): bulk modulus 220.1 GPa."], "ground_state": {"method": "r²SCAN", "program": "dft", "energy_above_hull_meV_per_atom": 72, "magnetic_order": "none"}, "notes_on_the_results": {"notes": ["A separate calculation of its harmonic spectrum, by frozen waves, found no imaginary mode at its own wavevectors.", "The remaining notes are on the crystal's structure and ground state.", "The crystal lies 72 meV per atom above another structure of this formula, a measured one (COD 9008861) in space group P6_3mc."]}, "run_times": {"this_property": ["r²SCAN relaxation in a fixed cell, 5 runs (12 atoms, 504 k-points): from 6 s (2 steps) to 8 s (4 steps) on 16 vCPUs (AMD EPYC), summing to 33 s.", "r²SCAN DFPT Γ-point phonons with their ground state, 3 runs (12 atoms, 144 k-points): 8 to 13 s each on 16 vCPUs, summing to 29 s.", "Together these used 17 vCPU-minutes."]}}